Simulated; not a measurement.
{"step": "Ti(NH2)Br3* → Ti(HBr)(NH)Br2*", "face": "TiN(100)", "about": "Part of a network of reactions for the thermal atomic layer deposition of TiN on itself. The slab was cut from the crystal at rev-vdW-DF2's lattice (a = 4.230 Å), and is 6.4 Å thick, with its lowest 50% of atoms held and N and Ti outermost. In rev-vdW-DF2 it had the lowest surface energy of 6 endings with the film's own formula, of 6 low-index faces that aren't polar, each in its smallest cell. In rev-vdW-DF2's tests of this slab with Cl, CO and an adatom, a finer k-mesh than the energies' moved an energy of adsorption by up to 0.03 eV (1.4%), a wider cell (where the site was the same) by 0.010 eV (0.5%), and more held layers by 0.12 eV (6.2%), where the percentages are of those energies' mean size. Its low work function can bring the program's warning of density in the vacuum, but 7.5 Å more vacuum moved the energies of NH₃, NH₂ and Br by under 0.001 eV (0.1% of their binding). Vibrations are taken on a rigid slab, so by the reduced mass the stretch of a bond to one of its N, other than H's, can be a quarter or more too low.", "method": "Plane-wave PAW DFT in our DFT code. rev-vdW-DF2 made the structures and vibrations, from starts that learned potentials proposed, and r²SCAN+rVV10, optB88-vdW and RPBE are single points on those structures. optB88-vdW is close kin to rev-vdW-DF2, so their agreement shows little, and RPBE has no dispersion, so it binds large fragments too weakly. A star marks what is adsorbed. Each fragment is alone in its cell on a clean face, where a film that grows is crowded and rough. Energies are electronic, with no zero-point energy unless they say so. The slab is Ti48N48, with its lowest 48 atoms held, in a cell of 1.07 nm² by 25 Å, with a dipole correction. Its k-mesh is 2×2 shifted for structures and 3×3 for energies, which are extrapolated from a Gaussian smearing of 0.2 eV. Each energy had a search for lower electronic states. rev-vdW-DF2's also tested for a magnet, and the other methods have spin only where it found one. Wavenumbers are with the slab held still, so by the reduced mass the stretch of a bond to one of its atoms is too low, by up to about half where that atom is much the lighter. Reactants and products are each at their lowest found, and apart, from runs that aren't among those timed here. Atoms count as bonded within 1.22 times the sum of their covalent radii plus 0.1 Å, and hollows of different stacking aren't told apart.", "search": "The learned potential PET-MAD began 18 scans and 40 guesses with the bonds half made, and refined the lowest, which it also tried at 24 other places. Another learned potential climbed from 32 copies of the lowest tops. DFT tried 2 of the lowest paths, and a lower one may exist. Moves between sites and conformers are taken to be faster than the step. One calculator jumped between all these structures, which is the likely cause of any warning on its trajectory's energy.", "known_errors": ["Against 15 barriers of small molecules on Ru, Rh, Ir and NiAl, derived from measurements (three are those of functionals that match molecular beams, one of them RPBE), the mean absolute error was 0.41 eV (46% of the mean size) in rev-vdW-DF2, 0.50 (55%) in r²SCAN+rVV10, 0.35 (39%) in optB88-vdW and 0.16 (18%) in RPBE. On average rev-vdW-DF2 put the 7 from the gas 0.56 eV (77%) too low, the 5 splittings on the surface 0.29 eV (31%) too low and the 3 recombinations 0.28 eV (22%) too high. In rev-vdW-DF2, 29 differences between them of over 0.2 eV (0.87 on average) were 58% off, and 86% had the right sign. So rev-vdW-DF2 missed our pass mark (0.2 eV and 25%, with differences under 50% off and 85% right in sign). RPBE met it. Trends between faces are barely tested. No measured case had a halogen, a precursor or a large ligand, or was on Mo or a silicide.", "In all 26 whole reactions that were checked against tabulated enthalpies (of metal halides, carbonyls and RuO₄), all four methods put the way from the gaseous precursor to the film too far uphill, by a mean 1.6 to 1.9 eV a molecule (47% to 57% of the mean size). Their spread doesn't show this error, and how it's shared among the steps is unknown.", "A random 162 steps were searched again on PET-MAD alone, about three times as hard and from another seed. In rev-vdW-DF2 its top was over 0.1 eV lower (about 14% of a typical barrier) in 24, and that much higher in 11. Only 10 of the lower ones were converged saddles that lead to the products, and those were at most 0.5 eV lower.", "As a test of the program alone, VASP made r²SCAN+rVV10 single points on the same structures for 1099 steps of smaller fragments without spin. Its barriers differed from our DFT code's by a mean 0.004 eV (0.6% of their mean size), and by at most 0.03."], "outcome": "The top is a saddle that was converged on DFT's forces, with a negative curvature along its mode. DFT relaxations from its two sides gave the structures before and after it. Those could stop at 0.05 eV/Å, so either may be a shelf and no true minimum.", "top_above_the_reactants_eV": {"rev-vdW-DF2": 2.86, "r²SCAN+rVV10": 3.09, "optB88-vdW": 2.89, "RPBE": 2.47, "range": "0.62 eV, 22% of their mean size (0.23 eV without RPBE)"}, "reaction_energy_eV": {"rev-vdW-DF2": 2.37, "r²SCAN+rVV10": 2.57, "optB88-vdW": 2.4, "RPBE": 2.3, "range": "0.27 eV, 11% of their mean size (0.20 eV without RPBE)", "signs": "agree"}, "rates": {"about": "By transition-state theory, at kT/h over the highest in free energy of the top and the two sides, with no tunnelling, diffusion or count of equivalent paths. Where two fragments meet, a constant is per site, and is to be multiplied by both coverages. The adsorbate's atoms vibrate harmonically on a rigid slab, with imaginary modes and those under 50 cm⁻¹ raised to that, which understates the entropy of what is loosely bound.", "°C": [200, 300, 400], "forward": {"rev-vdW-DF2_zero_point_change_to_the_top_eV": -0.19, "rev-vdW-DF2_prefactor_over_the_top_at_300_°C_per_s": "3.3e+14", "log10_rate_constant_per_s": {"rev-vdW-DF2": [-14.1, -9.0, -5.4], "r²SCAN+rVV10": [-16.4, -10.9, -7.0], "optB88-vdW": [-14.3, -9.2, -5.6], "RPBE": [-9.9, -5.5, -2.5], "range": [6.5, 5.4, 4.5], "range_without_RPBE": [2.3, 1.9, 1.6]}}, "backward": {"rev-vdW-DF2_zero_point_change_to_the_top_eV": 0.01, "rev-vdW-DF2_prefactor_over_the_top_at_300_°C_per_s": "5.1e+13", "log10_rate_constant_per_s": {"rev-vdW-DF2": [8.3, 9.3, 10.0], "r²SCAN+rVV10": [8.1, 9.1, 9.9], "optB88-vdW": [8.4, 9.4, 10.1], "RPBE": [11.7, 12.1, 12.4], "range": [3.6, 3.0, 2.5], "range_without_RPBE": [0.3, 0.3, 0.2]}}}, "in_rev-vdW-DF2": {"apart": {"Ti(NH2)Br3*": "Ti to 1 N and 4 Ti; Br to 1 Ti (×3); N to 1 Ti", "Ti(HBr)(NH)Br2*": "Ti to 1 N and 4 Ti; Br to 1 Ti (×3); N to 1 Ti"}, "along_the_path": {"before": {"eV_against_the_top_on_the_structures_mesh": -2.85, "parting_N5–H7_Å": 1.02, "forming_Br3–H7_Å": 4.08, "bonded": "Ti to 1 N and 4 Ti; Br to 1 Ti (×3); N to 1 Ti"}, "top": {"eV_against_the_top_on_the_structures_mesh": 0.0, "parting_N5–H7_Å": 2.51, "forming_Br3–H7_Å": 1.44, "bonded": "Ti to 1 N and 4 Ti; Br to 1 Ti (×2); N to 1 Ti"}, "after": {"eV_against_the_top_on_the_structures_mesh": -0.02, "parting_N5–H7_Å": 3.19, "forming_Br3–H7_Å": 1.44, "bonded": "Ti to 1 N and 4 Ti; Br to 1 Ti (×2); N to 1 Ti"}}, "at_the_top": {"bonds_to_the_slab_Å": {"Ti1–N(s)": [1.99], "Ti1–Ti(s)": [2.84, 2.9, 3.18, 3.29], "Br2–Ti(s)": [2.72], "Br4–Ti(s)": [2.8], "N5–Ti(s)": [2.08]}, "own_bonds_Å": {"Ti1–Br2": 2.49, "Ti1–Br4": 2.53, "Ti1–N5": 1.82, "N5–H6": 1.02, "Br3–H7": 1.44}, "bader_charge_e": -0.55, "bader_charges_e": {"Ti1": 1.67, "Br2": -0.61, "Br3": -0.15, "Br4": -0.65, "N5": -1.3, "H6": 0.35, "H7": 0.15}, "work_function_eV": {"clean": 3.17, "with_it": 3.84}, "d_band_centre_of_the_bonded_atoms_when_clean_eV": 0.79, "largest_move_of_a_slab_atom_Å": 0.22, "wavenumbers_cm-1": "197i 18 29 42 43 58 78 99 111 116 163 180 225 282 296 405 436 615 728 2437 3424", "structure_Å": "Ti1 0.00 0.00 2.07; Br2 2.40 0.37 2.64; Br3 -0.49 0.47 5.26; Br4 -0.19 -2.43 2.72; N5 -0.77 1.65 2.12; H6 -1.32 2.31 2.68; H7 -0.01 1.60 4.51; Ti(s) -0.62 1.92 0.06; Ti(s) 1.97 0.22 -0.04; Ti(s) -2.35 -0.64 -0.14; Ti(s) 0.22 -2.36 -0.05; N(s) -0.18 -0.22 0.10"}}, "run_times": ["a search for a fragment's poses with the learned potential PET-MAD (103 atoms): 358 s on 16 vCPUs (AMD EPYC).", "a search for a step's saddles with the learned potential PET-MAD (103 atoms): 1,174 s on 16 vCPUs (Intel Xeon).", "rev-vdW-DF2 search for a saddle and its ends in our DFT code, with the learned potential PET-MAD choosing the steps (103 atoms): 1,450 s on 16 vCPUs (AMD EPYC).", "rev-vdW-DF2 relaxation of a slab in our DFT code (96 atoms): 72 s on 16 vCPUs (Intel Xeon).", "rev-vdW-DF2 single point on a slab in our DFT code, with a search for lower electronic states, 3 runs (96 to 103 atoms): 53 to 491 s each on 16 vCPUs (AMD EPYC, Intel Xeon).", "r²SCAN+rVV10 single point on a slab in our DFT code, with a search for lower electronic states, 2 runs (96 to 103 atoms): 141 to 424 s each on 16 vCPUs (AMD EPYC, Intel Xeon).", "optB88-vdW single point on a slab in our DFT code, with a search for lower electronic states, 2 runs (96 to 103 atoms): 53 to 99 s each on 16 vCPUs (AMD EPYC).", "RPBE single point on a slab in our DFT code, with a search for lower electronic states, 2 runs (96 to 103 atoms): 115 to 125 s each on 16 vCPUs (Intel Xeon).", "searches for saddles and their ends with a learned potential, and not DFT (103 atoms): 31 s on one shared H100.", "rev-vdW-DF2 force constants of an adsorbate by finite differences in our DFT code, 2 runs (103 atoms): 463 to 782 s each on 16 vCPUs (Intel Xeon)."]}